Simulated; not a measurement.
{"conductor": "TaAs (TaAs type)", "space_group": "I4_1md (109)", "shape": "a free-standing wire along [110]", "atoms_in_the_bare_cut's_repeat": "Ta18As18", "nominal_diameter_nm_at_r²SCAN's_lattice": 1.28, "series": ["The wires of TaAs (TaAs type) along [110]", "Conductors' bare wires of about 1.25 nm in diameter"], "about": "The ballistic conductance counts the channels that are open along the current, with the atoms at rest. It's the most that this perfect periodic structure could pass, with ideal contacts, and isn't a resistivity: a real line conducts far less once it's longer than a mean free path, and roughness can scatter its surface's states most.", "method": "Plane-wave PAW DFT in VASP, in r²SCAN, PBEsol, RPBE and PBEsol+SOC, at 450 eV, with the datasets As and Ta_pv, about 11 Å of vacuum and no dipole correction. The structure is r²SCAN's, and in PBEsol and RPBE it's scaled evenly to that method's own bulk volume, without being relaxed again. PBEsol+SOC adds spin–orbit coupling to PBEsol's converged potential, without further self-consistency. The self-consistent run, which gives the work function, has a Gaussian smearing of 0.06 eV, and k-points that span 60 Å or more. In its fixed potential we took the bands and their slopes at 51 k-points in r²SCAN, on a mesh that is 3 times as fine near the Fermi level. Our own script then continued each level linearly across its cell of that mesh, found the chemical potential at 300 K, and averaged the number of open channels over the electrons' energies. The bulk's values are calculated likewise, along the same direction, with our tests' finer mesh and shorter step, which may still leave them a few per cent too high. The nominal diameter and cross-section are those of a cylinder that holds the conductor's atoms at the bulk's mean volume for an atom. The excess energy is at 0 K, over as much of the bulk crystal as its atoms make. 1 fΩ m² is 10⁻¹⁵ Ω m², and one quantum is 77.5 µS.", "structure_found_by": "Of the round cuts of about this diameter through the crystal, we took the one that breaks the fewest bonds for its girth and keeps near the formula, by a count of bonds and not by DFT. It keeps r²SCAN's bulk lattice along its axis, in the shortest repeat. PBEsol relaxed all its atoms, both as cut and from a shaken start with no symmetry. The shaken one ended no lower, to within 10 meV, so r²SCAN then relaxed the other. Longer repeats and other packings weren't searched, so it needn't be the lowest form, and a real wire might reconstruct or break up. r²SCAN's relaxation has 0.1 eV of smearing, and k-points that span 40 Å or more. With those it also tried a start with parallel moments and one with mixed signs. No moment of 0.1 μB stayed that lowers the cell by 3 meV, so the final runs start with no spin.", "tests": "Our sums gave free electrons' exact conductance within 1% in one, two and three dimensions, but they can miscount at a node or a small gap, usually upwards, unless the mesh there is very fine. Several metals' bulk conductances are within about 1% of those that a second code, our DFT code, gave by another method, and CoSi's and CuAl2's within 3%. A finer mesh moved most tested bulks' by at most about 1%. In six wires, of Cu, Ru, Mo, NiAl, CoSi and NbAs, a cutoff of 600 eV, 5 Å more vacuum or denser k-points in the self-consistent run moved r²SCAN's conductance by at most 1.3%, its excess energy by 0.2% and its work function by 0.09 eV (2%). Two other settings matter more. ", "lab_check": "The conductance hasn't been checked against measurements. The work functions missed our check, on 24 clean faces of ten elements, in films of 1.5 nm or more, against Derry, Kern and Worth's recommended values (as arXiv:1902.07811 quotes them). On average r²SCAN's were 0.28 eV (5.9%) off, PBEsol's 0.20 eV (4.2%) and RPBE's 0.41 eV (8.7%), mostly too low, where our mark was 5%. Their changes between faces were 38 to 43% off, against a mark of 35%, though about 89% had the right sign.", "doubts": ["Some of these results are doubtful; see the notes after them."], "results": {"r²SCAN": {"ballistic_conductance_along": {"[110]": {"in_quanta_of_2e2_over_h": 3.5, "per_area_of_the_cross_section_per_fOhm_m2": 0.211, "the_bulk's_per_fOhm_m2": 0.0411, "over_the_bulk's": 5.14, "quanta_with_the_chemical_potential_shifted_by_eV": {"-0.2": 4.82, "-0.1": 4.32, "+0.1": 3.96, "+0.2": 3.0}, "conductivity_over_the_bulk's_if_all_states_had_one_lifetime": 2.05}}, "density_of_states_at_the_chemical_potential_per_eV_and_atom_of_the_conductor": 0.476, "the_bulk's_density_of_states": 0.0314, "work_function_eV": 4.47, "excess_energy_eV_per_atom": 0.528, "excess_energy_per_nominal_surface_J_m2": 1.56}, "PBEsol": {"lengths_scaled_by": 0.994, "ballistic_conductance_along": {"[110]": {"in_quanta_of_2e2_over_h": 4.28, "per_area_of_the_cross_section_per_fOhm_m2": 0.261, "the_bulk's_per_fOhm_m2": 0.0407, "over_the_bulk's": 6.41, "quanta_with_the_chemical_potential_shifted_by_eV": {"-0.2": 4.71, "-0.1": 4.4, "+0.1": 4.4, "+0.2": 3.65}, "conductivity_over_the_bulk's_if_all_states_had_one_lifetime": 2.51}}, "density_of_states_at_the_chemical_potential_per_eV_and_atom_of_the_conductor": 0.587, "the_bulk's_density_of_states": 0.0321, "work_function_eV": 4.49, "excess_energy_eV_per_atom": 0.586, "excess_energy_per_nominal_surface_J_m2": 1.75}, "RPBE": {"lengths_scaled_by": 1.0099, "ballistic_conductance_along": {"[110]": {"in_quanta_of_2e2_over_h": 4.14, "per_area_of_the_cross_section_per_fOhm_m2": 0.245, "the_bulk's_per_fOhm_m2": 0.0408, "over_the_bulk's": 5.99, "quanta_with_the_chemical_potential_shifted_by_eV": {"-0.2": 4.82, "-0.1": 4.51, "+0.1": 4.29, "+0.2": 3.3}, "conductivity_over_the_bulk's_if_all_states_had_one_lifetime": 2.41}}, "density_of_states_at_the_chemical_potential_per_eV_and_atom_of_the_conductor": 0.589, "the_bulk's_density_of_states": 0.0355, "work_function_eV": 4.31, "excess_energy_eV_per_atom": 0.431, "excess_energy_per_nominal_surface_J_m2": 1.25}, "PBEsol+SOC": {"lengths_scaled_by": 0.994, "ballistic_conductance_along": {"[110]": {"in_quanta_of_2e2_over_h": 4.34, "per_area_of_the_cross_section_per_fOhm_m2": 0.265, "the_bulk's_per_fOhm_m2": 0.0314, "over_the_bulk's": 8.42, "quanta_with_the_chemical_potential_shifted_by_eV": {"-0.2": 4.98, "-0.1": 4.64, "+0.1": 3.84, "+0.2": 2.98}, "conductivity_over_the_bulk's_if_all_states_had_one_lifetime": 4.57}}, "density_of_states_at_the_chemical_potential_per_eV_and_atom_of_the_conductor": 0.504, "the_bulk's_density_of_states": 0.038}}, "agreement_on_the_conductance_per_area": {"[110]": {"range_across_methods_as_percent_of_their_mean": 22, "it_is": "above the bulk's in every method"}}, "inside_the_wire": {"about": "In r²SCAN. The shares of the conductance along [110] weigh each state by its projections on the atoms' spheres, which favour d orbitals.", "a_bond_joins_atoms_of_the_ideal_cut_within_A": 3.13, "percent_of_the_bulk's_bonds_lost": 18, "mean_change_in_a_bond's_length_percent": 5.0, "widest_distance_across_between_nuclei_A": 13.4, "percent_of_atoms_that_lost_a_bond": 56, "percent_of_the_conductance_on_those": 65}, "structure_in_r²SCAN": {"repeat_A": [[4.8713, 0.0, 0.0]], "currents'_directions": {"[110]": [1.0, 0.0, 0.0]}, "atoms_A": [["As", 2.534, 5.381, 9.287], ["Ta", 1.241, 6.494, 11.23], ["Ta", 0.104, 5.378, 8.387], ["As", 3.673, 6.573, 12.277], ["As", -0.024, 7.791, 9.399], ["Ta", 3.763, 4.105, 11.336], ["Ta", 2.398, 7.924, 8.53], ["As", 1.318, 4.152, 12.261], ["As", 0.128, 2.978, 9.386], ["Ta", 3.553, 9.072, 11.261], ["Ta", 2.58, 2.878, 8.513], ["As", 1.165, 8.799, 12.182], ["As", 2.382, 7.373, 5.908], ["Ta", 2.469, 5.334, 14.222], ["As", 2.426, 3.485, 5.894], ["Ta", -0.023, 7.858, 14.198], ["As", 2.29, 10.635, 9.399], ["Ta", 1.502, 1.816, 11.171], ["Ta", -0.14, 10.173, 8.647], ["As", 3.946, 1.539, 12.232], ["Ta", 4.809, 7.745, 6.712], ["As", 0.032, 5.433, 15.299], ["As", 4.757, 10.38, 6.065], ["Ta", -0.044, 3.152, 14.175], ["Ta", -0.002, 3.095, 6.682], ["As", 2.428, 7.846, 15.258], ["As", 2.572, 0.221, 9.291], ["Ta", 0.888, 11.18, 11.684], ["Ta", 2.327, 9.928, 6.806], ["As", 2.363, 2.612, 14.828], ["As", -0.012, 0.469, 5.895], ["Ta", 2.452, 10.097, 13.961], ["Ta", 0.118, 0.657, 8.438], ["As", 3.317, 11.832, 12.058], ["Ta", 2.415, 0.915, 6.692], ["As", 0.054, 10.701, 14.558]]}, "notes_on_the_results": {"doubts": ["An atom moved by 2.0 Å from the ideal cut, so this has partly rebuilt itself, and may no longer have the named faces or the crystal's packing."]}, "run_times": ["r²SCAN relaxation of a bulk crystal, in VASP, 2 runs (4 atoms): 40 to 210 s each on 16 vCPUs (AMD EPYC, Intel Xeon).", "r²SCAN bands of a bulk crystal, in VASP (4 atoms): 4,502 s on 32 vCPUs (Intel Xeon).", "PBEsol relaxation of a bulk crystal, in VASP, 2 runs (4 atoms): 20 to 116 s each on 16 vCPUs (AMD EPYC).", "PBEsol bands of a bulk crystal, in VASP (4 atoms): 2,964 s on 32 vCPUs (AMD EPYC).", "RPBE relaxation of a bulk crystal, in VASP, 2 runs (4 atoms): 23 to 119 s each on 16 vCPUs (AMD EPYC).", "RPBE bands of a bulk crystal, in VASP (4 atoms): 3,345 s on 32 vCPUs (AMD EPYC).", "PBEsol bands with spin–orbit coupling of a bulk crystal, in VASP (4 atoms): 20,873 s on 32 vCPUs (Intel Xeon).", "PBEsol relaxation of a wire, in VASP, which ended unfinished, 6 runs (36 atoms): 3,754 to 4,871 s each on 32 vCPUs (AMD EPYC, Intel Xeon).", "PBEsol relaxation of a wire, in VASP, 2 runs (36 atoms): 1,555 to 1,759 s each on 32 vCPUs (AMD EPYC, Intel Xeon).", "r²SCAN relaxation of a wire, in VASP (36 atoms): 5,247 s on 32 vCPUs (AMD EPYC).", "r²SCAN single point of a wire, in VASP, 2 runs (36 atoms): 2,653 to 2,788 s each on 32 vCPUs (AMD EPYC, Intel Xeon).", "r²SCAN bands of a wire, in VASP (36 atoms): 7,217 s on 32 vCPUs (AMD EPYC).", "r²SCAN single point of a bulk crystal, in VASP (4 atoms): 190 s on 16 vCPUs (AMD EPYC).", "PBEsol bands of a wire, in VASP (36 atoms): 3,141 s on 32 vCPUs (Intel Xeon).", "PBEsol single point of a bulk crystal, in VASP (4 atoms): 73 s on 16 vCPUs (Intel Xeon).", "RPBE bands of a wire, in VASP (36 atoms): 2,271 s on 32 vCPUs (AMD EPYC).", "RPBE single point of a bulk crystal, in VASP (4 atoms): 85 s on 16 vCPUs (AMD EPYC).", "PBEsol bands with spin–orbit coupling of a wire, in VASP (36 atoms): 14,878 s on 32 vCPUs (AMD EPYC)."]}